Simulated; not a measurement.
{"formula": "ZnSnAs2", "space_group": "R3m", "property": "Bader charges", "method": {"name": "r²SCAN+rVV10, with Bader's analysis of the density", "program": "our DFT code", "known_error": "In our tests on over 100 crystals, our DFT code's and VASP's mean charges of an element differed by 0.01 e in the median, and by about 0.3 e at most, in perchlorates, where our DFT code's match a calculation with all the electrons."}, "notes": ["A Bader charge is not an oxidation state: in a salt it's usually smaller, and in an alloy it also counts how the atoms share the space.", "Our own script averages the atoms' charges, and gives any maximum of the density on a bond between two like atoms of a non-metal or metalloid to those atoms.", "Electrons between the atoms, as in an electride, count as an atom's unless the density has a maximum there.", "The values leave out spin–orbit coupling."], "caution": "The crystal's structure or ground state is in some doubt; see the notes after the results.", "values": {"mean_charges_e": {"Zn": 0.56, "Sn": 0.78, "As": -0.67}, "mean_basin_volumes_Å3": {"Zn": 16.2, "Sn": 24.7, "As": 29.5}}, "structure": {"cell": {"a": 4.136, "c": 20.218}, "sites": [["Zn", "3a", 0, 0, 0], ["Sn", "3a", 0, 0, 0.4817], ["As", "3a", 0, 0, 0.355], ["As", "3a", 0, 0, 0.873]], "relaxed_in": "r²SCAN+rVV10", "starting_structure": "a calculated one from the Alexandria database"}, "ground_state": {"method": "r²SCAN+rVV10", "program": "our DFT code", "energy_above_hull_meV_per_atom": 41, "magnetic_order": "none"}, "notes_on_the_results": {"notes": ["The remaining notes are on the crystal's structure and ground state.", "The crystal lies 41 meV per atom above another structure of this formula, a measured one (COD 2310651) in space group I-42d.", "The ground state's bands, in r²SCAN+rVV10, touch or overlap only slightly, and that functional can close a real gap."]}, "run_times": {"this_property": ["Our DFT code, r²SCAN+rVV10 single point with Bader charges (4 atoms, 2,048 k-points): 45 s on 4 vCPUs (AMD EPYC)."]}}